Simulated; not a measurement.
{"formula": "Tl3Pm2ErTe6", "space_group": "C2/m", "property": "relaxed structure and formation energy", "method": {"name": "r²SCAN+rVV10", "program": "our DFT code"}, "notes": ["A learned potential took the relaxation's first steps, and DFT finished it. No distortion of lower symmetry was looked for, except any that an order of spins or orbitals brings, so the crystal may be unstable against one.", "The values with spin–orbit coupling rest on a further run, with no atom moved. All the others leave it out. In our tests on six compounds, our DFT code and VASP differed by 0.01 eV per atom on average in the coupling's effect on the formation energy.", "The hull is built from a list of measured and predicted phases of these elements, in the same method. Most of those were relaxed by a learned potential and then loosely by DFT, which in a few left the potential's cell as it was.", "The density takes Pm's mass number as 145.", "A label such as Tl1 counts that element's sites, in the structure's order.", "The formation energy is relative to hcp Tl, double hcp Pm, hcp Er (taken without spin, though weak 5d moments would lower that metal by about 20 meV per atom in r²SCAN with 4f frozen) and trigonal Te.", "Our list of phases has no other structure of this formula, so none was compared.", "Pm and Er are calculated as trivalent, with their 4f electrons held in the core, so those moments and levels are left out. Their PAW files are pslibrary's, regenerated with an added f projector that was set by agreement with VASP.", "Holding 4f in the core leaves false steps in formation energy from one lanthanide to the next. The energy above the hull mostly cancels these steps. A frozen 4f shell overstates the lanthanides' contraction. In our r²SCAN tests against measured cells, insulators' volumes were typically 2% too large with Pr or Nd and 1 to 2% too small with Dy to Tm, against 0.5% too large with Y, La or Lu.", "Promethium has no stable isotope, so this crystal is radioactive.", "Without spin–orbit coupling, a narrow gap in r²SCAN+rVV10 of a compound of Sb, Te, Hg or Tl can be too wide as well as too narrow.", "With spin–orbit coupling a gap in r²SCAN+rVV10 is usually too narrow, so it needn't be nearer the real one than the gap without.", "Its values with spin–orbit coupling are our DFT code's without it, plus the changes that VASP finds in r²SCAN, since our DFT code can't add it with our PAW files that hold 4f electrons in the core."], "values": {"formation_energy_eV_per_atom": -1.24, "energy_above_hull_meV_per_atom": 2, "band_gap_eV": 0.71, "gap_is_direct": false, "least_direct_gap_eV": 1.43, "density_g_per_cm3": 7.3, "volume_Å3_per_atom": 34.78, "magnetic_order_without_4f_moments": "none", "formation_energy_with_spin_orbit_eV_per_atom": -1.202, "band_gap_with_spin_orbit_eV": 0.6, "least_direct_gap_with_spin_orbit_eV": 1.22, "dimensions_of_bonding": 3, "is_polar": false, "nearest_neighbours_Å": {"Er–Te": 3.07, "Pm–Te": 3.15, "Tl–Te": 3.42}, "neighbours": {"Tl1": "6 Te (4 at 3.42 and 2 at 3.47 Å) [TlTe₆ octahedron, angles 79 to 101°]", "Tl2": "6 Te (2 at 3.42, 2 at 3.43 and 2 at 3.46 Å) [TlTe₆ octahedron, angles 79 to 100°]", "Pm": "6 Te at 3.15 Å [PmTe₆ octahedron]", "Er": "6 Te (4 at 3.07 and 2 at 3.08 Å) [ErTe₆ octahedron]", "Te1": "1 Er at 3.08 Å, 2 Pm at 3.15 Å and 3 Tl (2 at 3.43 and 1 at 3.47 Å)", "Te2": "1 Er at 3.07 Å, 2 Pm at 3.15 Å and 3 Tl (2 at 3.42 and 1 at 3.46 Å)"}, "lowest_mixture_of_other_formulas": [{"formula": "TlPmTe2", "space_group": "R-3m", "share_of_atoms": 0.667, "formation_energy_eV_per_atom": -1.254, "structure_is_by_analogy": true}, {"formula": "TlErTe2", "space_group": "R-3m", "share_of_atoms": 0.333, "formation_energy_eV_per_atom": -1.218, "structure_is_from": "the Materials Project"}], "energy_above_that_mixture_meV_per_atom": 2}, "structure": {"cell": {"a": 7.723, "b": 13.374, "c": 8.481, "beta": 107.66}, "sites": [["Tl", "2a", 0, 0, 0], ["Tl", "4g", 0, 0.3304, 0], ["Pm", "4h", 0, 0.1662, 0.5], ["Er", "2d", 0, 0.5, 0.5], ["Te", "4i", 0.2487, 0, 0.7207], ["Te", "8j", 0.235, 0.3375, 0.7179]], "relaxed_in": "r²SCAN+rVV10", "before_relaxation": {"source": "a calculated one from the Alexandria database", "space_group": "C2/m", "cell": {"a": 7.802, "b": 13.511, "c": 8.586, "beta": 107.64}, "sites": [["Tl", "2a", 0, 0, 0], ["Tl", "4g", 0, 0.3307, 0], ["Pm", "4h", 0, 0.1663, 0.5], ["Er", "2d", 0, 0.5, 0.5], ["Te", "4i", 0.2473, 0, 0.7178], ["Te", "8j", 0.2345, 0.3372, 0.7156]]}}, "notes_on_the_results": {"notes": ["Through its 6 Te, each Tl shares edges with 6 Tl, 4 Pm and 2 Er, and corners with 4 Pm and 2 Er. Through its 6 Te, Pm shares edges with 6 Tl, 3 Pm and 3 Er, and corners with 6 Tl. Through its 6 Te, Er shares edges with 6 Tl and 6 Pm, and corners with 6 Tl.", "No moments survive from a start with parallel spins.", "The band gap is indirect, from the zone-boundary point k = (0, 0, 0.5) to the zone-boundary point k = (0.5, 0.5, −0.5). The least direct gap lies at the zone-boundary point k = (0, 0, 0.5). Here k is in the reciprocal axes of the conventional cell.", "In VASP's r²SCAN, the gap with spin–orbit coupling is 0.64 eV, against 0.75 eV without it. Its band edges weren't searched for again with spin–orbit coupling, so its gap with that may be too wide."], "on_the_method": {"known_error": "On compounds with a large volume per atom in our tests, it missed measured formation enthalpies by 0.06 eV per atom and volumes by 1.7% on average. Its competing phases and elements may have used any of our builds. Put on one zero, their energies agreed within 0.13 meV per atom in nine of ten, but about one magnetic run in fifty ended in another state."}}, "run_times": {"relaxation_and_ground_state": ["The learned potential PET-OMat, first guess at the structure, which DFT may not use (12 atoms): 13 s on 4 vCPUs (AMD EPYC).", "Our DFT code, r²SCAN+rVV10 single point (12 atoms, 3×3×3 k-mesh, spin-polarised): 33 s on 4 vCPUs (Intel Xeon).", "Our DFT code, r²SCAN+rVV10 relaxation, 2 runs (12 atoms): 8 s (100 k-points, 2 steps) and 11 s (3×3×3 k-mesh, 5 steps) on 16 vCPUs.", "Our DFT code, r²SCAN+rVV10 single point with band energies, 3 runs (12 atoms, 63 k-points): from 9 s (bands at 10 k-points) to 14 s (bands at 119 k-points) on 16 vCPUs, summing to 35 s."]}}